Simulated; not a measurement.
{"formula": "Sr3PdCu", "space_group": "P2_1/m", "property": "optical response and colour of a metal", "method": {"name": "r²SCAN", "program": "dft", "known_error": "In our tests on 21 metals, its reflectance near 633 nm missed the measured one by 4 percentage points in the median, but by 19 to 28 in copper, TiN and AuAl₂, and in an earlier test by 38 in VN."}, "notes": ["The spectrum is that of independent particles, without local fields or spin–orbit coupling. The free electrons' damping isn't calculated, but taken as 0.1 eV. The transitions between bands are smeared by 0.1 eV, and their lifetimes, which would smooth peaks and dips, are left out.", "A reflectance is a flat surface's at normal incidence, and the colour is that of its mirror reflection in daylight. They and ε are means over polarisations. The film is free-standing and has that mean ε, and the sunlight is AM1.5G. The sphere is far smaller than the wavelength, and a value for a range is a mean over photon energy.", "r²SCAN puts the filled d bands of Cu too high, so any transitions from them begin too low, in a true metal by some tenths of an eV.", "The lowest plasmon is taken as the first energy at which ε₁ rises through zero with an ε₂ under 2, or under 5 if that zero is sharp. The strongest peak of energy loss can lie far higher."], "values": {"unscreened_plasma_energy_of_free_electrons_eV": 3.17, "least_unscreened_plasma_energy_over_polarisations_eV": 2.81, "polarisation_of_plasmon_and_onset": "in the direction in which the crystal conducts best", "lowest_plasmon_eV": 6.83, "interband_onset_eV": null, "reflectance_percent": {"450 nm": 43, "550 nm": 50, "633 nm": 57, "650 nm": 57}, "permittivity_at_633_nm": {"ε1": -5.5, "ε2": 10}, "interband_ε2": {"0.5 eV": 35, "0.75 eV": 23, "1 eV": 20, "1.25 eV": 15, "1.5 eV": 13, "2 eV": 9.5, "3 eV": 5.6, "5 eV": 2.6}, "plasmonic_quality_−ε1/ε2_at_633_nm": 0.53, "colour_CIELAB": {"L*": 76, "a*": 3, "b*": 8, "C*": 8}, "sunlight_absorbed_by_an_opaque_piece_percent": 45, "daylight_through_a_10_nm_film_percent": 46, "width_of_hyperbolic_range_eV": 0.0, "absorption_of_a_small_sphere_in_water_um2_per_um3": {"400 to 700 nm": 35, "700 to 1350 nm": 9.4}, "mean_interband_ε2_from_800_to_2500_nm": 20}, "structure": {"cell": {"a": 7.345, "b": 4.217, "c": 11.051, "beta": 103.15}, "sites": [["Sr", "2e", 0.2277, 0.25, 0.0699], ["Sr", "2e", 0.2609, 0.25, 0.4331], ["Sr", "2e", 0.7556, 0.25, 0.2466], ["Pd", "2e", 0.9296, 0.25, 0.7791], ["Cu", "2e", 0.5691, 0.25, 0.7186]], "relaxed_in": "r²SCAN", "starting_structure": "a calculated one from the Alexandria database"}, "ground_state": {"method": "r²SCAN", "program": "dft", "energy_above_hull_meV_per_atom": 57, "magnetic_order": "none"}, "notes_on_the_results": {"notes": ["The free electrons' plasma energy is 3.17 eV (3.5 at 4° from a, 3.2 nearly perpendicular to the ab plane and 2.8 along b). The plasmon is given for light polarised in the direction in which the crystal conducts best. With the transitions between bands, the lowest plasmon lies at 6.83 eV, where that polarisation's ε₁ rises through zero and ε₂, with the free electrons' part, is 1.3.", "For light polarised in the direction in which the crystal conducts best, the ε₂ of the transitions between bands is already over 1 at 0.3 eV, the lowest energy that is looked at, so no onset is given. A clear window, in which it stays under 1 just above the plasmon, is looked for only where the plasmon lies under 5 eV.", "At 633 nm, depending on the polarisation, the reflectance runs from 54 to 58%, a contrast of 4 points.", "The absorption of a small sphere of it in water has no strong, clear peak between 0.5 and 5 eV, but rises to 105 μm² per μm³ by 5 eV. The sphere's plasmon needs ε₁ near −3.5 and a small ε₂.", "From 7.68 eV to 8 eV, the highest that is looked at, ε₁ is negative for one polarisation and positive for another, and that is the widest of several such stretches. But to count as hyperbolic it has to be larger in size than ε₂ in both, and no such range is 0.05 eV wide. Within that stretch it comes nearest at 7.80 eV, where ε is −0.06 + 1.4i along b and 0.22 + 1.2i perpendicular to the bc plane."]}, "run_times": {"this_property": ["r²SCAN single point with independent-particle optics (10 atoms, 180 k-points, 197 bands, k·p interpolation between the k-points): 68 s on 16 vCPUs (AMD EPYC)."]}}